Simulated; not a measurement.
{"formula": "YAgSnSe3", "space_group": "Cmcm", "property": "electronic permittivity and Born charges", "method": {"name": "HSE06 perturbation theory, with the ions held, on the structure from r²SCAN", "program": "dft", "known_error": "In our tests of HSE06 on 19 crystals without moments, the electronic permittivity was typically 2% from the measured one, and at worst 35% too low."}, "notes": ["The indices and the reflectance, at normal incidence, hold well below the gap and above the vibrations, and the polarisability is by Clausius and Mossotti's relation. A single permittivity is a mean over directions, and the single index and the reflectance follow from the mean electronic permittivity. The principal indices are listed lowest first, and the birefringence is their spread.", "Tensors have x along a and y in the plane of a and b, and a Born tensor is that of the atom at its site's listed position, with a row for each direction of the field. An element's sites are numbered in the structure's order.", "The values leave out spin–orbit coupling.", "The remaining notes are on the crystal's structure and ground state.", "r²SCAN puts Cu's and Ag's filled d levels too high, so such a compound's gap is typically 0.6 to 1.1 eV too narrow, and can close."], "caution": "Some of these results are doubtful; see the notes after them.", "structure": {"cell": {"a": 4.114, "b": 13.544, "c": 10.736}, "sites": [["Ag", "4c", 0, 0.4705, 0.25], ["Y", "4a", 0, 0, 0], ["Sn", "4c", 0, 0.7569, 0.25], ["Se", "4c", 0, 0.0962, 0.25], ["Se", "8f", 0, 0.3569, 0.0562]], "relaxed_in": "r²SCAN", "starting_structure": "a calculated one from the Open Quantum Materials Database"}, "values": {"electronic_permittivity": 10.5, "refractive_index": 3.25, "principal_refractive_indices": [3.076, 3.262, 3.397], "birefringence": 0.32, "reflectance_below_the_gap": 0.28, "electronic_polarisability_Å3_per_formula_unit": 27.2, "electronic_permittivity_tensor": [[11.5, 0, 0], [0, 10.6, 0], [0, 0, 9.46]], "born_charges_e": [{"site": "Ag", "mean": 0.85, "tensor": [[0.88, 0, 0], [0, 1.21, 0], [0, 0, 0.46]]}, {"site": "Y", "mean": 4.07, "tensor": [[4.31, 0, 0], [0, 3.79, 0.83], [0, -0.8, 4.1]]}, {"site": "Sn", "mean": 4.84, "tensor": [[5.92, 0, 0], [0, 4.71, 0], [0, 0, 3.88]]}, {"site": "Se1", "mean": -3.36, "tensor": [[-3.61, 0, 0], [0, -3.62, 0], [0, 0, -2.86]]}, {"site": "Se2", "mean": -3.19, "tensor": [[-3.75, 0, 0], [0, -3.04, 0.46], [0, 1.04, -2.79]]}]}, "ground_state": {"method": "r²SCAN", "program": "dft", "energy_above_hull_meV_per_atom": 91, "magnetic_order": "none"}, "notes_on_the_results": {"notes": ["Those differ slightly, which adds to the error of any difference between the runs, and can by itself fail a check.", "The field's first k-mesh was too coarse, so HSE06's response is from a finer one.", "Where the gap without exact exchange is narrow or closed, as it is here, HSE06's electronic permittivity can be far off.", "The structure's stability wasn't tested in HSE06. In r²SCAN a vibration at Γ is imaginary, at 68i cm⁻¹."]}, "run_times": {"this_property": ["HSE06 single point (12 atoms, 20 k-points): 25 s on 16 vCPUs (Intel Xeon).", "HSE06 DFPT permittivity and Born charges with their ground state (12 atoms, 20 k-points): 23 min on 16 vCPUs (Intel Xeon).", "r²SCAN DFPT permittivity and Born charges with their ground state (12 atoms, 20 k-points): 5.6 min on 4 vCPUs (Intel Xeon).", "r²SCAN DFPT permittivity and Born charges with their ground state (12 atoms, 81 k-points, 300-point k-mesh for the density and further k-points of its own for the field's response): 3.3 min on 16 vCPUs (Intel Xeon).", "HSE06 DFPT permittivity and Born charges with their ground state (12 atoms, 81 k-points, further k-points of its own for the field's response): 8.8 min on 32 vCPUs (Intel Xeon).", "Together these used 12 vCPU-hours."]}}